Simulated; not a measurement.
{"property": "core-level binding energies and their shifts (XPS)", "surface": "bare monoclinic HfO₂(001)", "species": "SiMe3(NHSiMe3) (hexamethyldisilazane), after a reaction on the surface. It is split into C3H10NSi (bonded to the surface's Hf) and C3H9Si (bonded to the surface's O). Within the adsorbate 1 Si–N bond opened. Within the slab 1 Hf–O bond opened and 1 Hf–O bond formed.", "structure_from": "r²SCAN+rVV10 in our DFT code relaxed it, after a search with a learned potential. That search was for the whole adsorbate and met this product on the way, so other products may lie lower, and the barrier to it wasn't calculated. In that functional it lies at -3.08 eV from the clean slab and the free adsorbate.", "series": ["Core levels of the products of the adsorption of trimethylsilyl compounds, Me3SiX, on bare monoclinic HfO₂(001), changing the group X", "Core levels of the products of the adsorption of SiMe3(NHSiMe3) on monoclinic HfO₂(001), changing how the surface is ended"], "slab": "The slab was cut from the bulk crystal, with 4 trilayers, of which the lowest is held. Its back is bare and relaxed. Here its cell has 64 O, 32 Hf, 2 Si, 6 C, 19 H and N in all, on 1.06 nm², which makes 0.95 of the added species per nm². The clean face is metastable, as a rearranged form of a slab of 96 atoms lies about 0.4 eV lower in r²SCAN+rVV10.", "definition": "A binding energy is the energy that takes one electron out of that atom's core shell, with the other electrons relaxed and the nuclei held, as in the main line of an X-ray photoelectron spectrum (XPS). It counts from the clean face's vacuum level, with the substrate's own lines held where they are on the clean face, as spectra are aligned in practice. A measured spectrum counts from the sample's Fermi level, and so lies several eV lower, so it's the distances between the lines here, the substrate's included, that compare with one. A shift is this line less the other, so that a positive one is a higher binding energy. Its initial-state part is the change in the depth of the shell's Kohn–Sham level without a hole, and its final-state part is the rest, which is negative where the hole is better screened. Satellites, multiplets and vibrations are left out.", "method": "Plane-wave PAW DFT in VASP 6.6.1, in r²SCAN, HSE06 and PBEsol, all on that one structure, with a cutoff of 450 eV, real-space projectors, Gaussian smearing of 0.05 eV, the Γ point, and the Coulomb kernel cut off across the vacuum. The PAW files are O, Hf_sv_GW, Si_GW, C, H and N_GW. Each energy is the difference of two self-consistent total energies, with and without the hole (ΔSCF). The hole is spherical and has no spin, and the rest of the core is frozen. The runs have no spin. The electron leaves the slab. Our own classical correction turns the thin slab, with a hole in every cell, into a thick solid with one hole. It treats the hole as a charge in a layered dielectric (after Komsa and Pasquarello, Phys. Rev. Lett. 110, 095505, 2013), whose permittivity is the slab's own answer to a field in r²SCAN. With a hole the bands' fillings are held, with few or no empty bands, so VASP's warnings of too few bands and of their order are expected. The energy is minimised until a step gains under 3 meV, or for at most 16 steps (twice, if those still gain over 30), in PBEsol from the ground state's orbitals, and then in each other functional from the last one's. That aims at the state which grows out of the ground state, though where the hole pulls an empty level down, electrons can drift into it. Charges are Bader's, from critic2, and count the hole's own. They're only a rough guide to a shift, since a hole makes its atom's basin swell, and the border between two atoms of one element moves easily. So a species' gain of Bader electrons overstates what the hole draws from the slab, most of all where its atom is bonded to the surface. A bond here is a distance within about 0.4 Å of the sum of two covalent radii. For H that is 0.3 Å, so a line's fragment may be named without an H that bridges to the surface.", "scale": "The calculation gives only differences, so each functional is made to match one measured line of each element, which no shift depends on: Si 2p3/2 at 107.1 eV in SiH4 gas (our estimate from the 107.3 eV that Ozaki et al., 2016 give for Si 2p, which we take for the doublet's centre); N 1s at 405.52 eV in NH3 gas (as given by Jana and Herbert, 2023); C 1s at 290.84 eV in CH4 gas (as given by Wang and Chong, 2025); Hf 4f7/2 at 14.2 eV from the Fermi level in hafnium (as given by the X-Ray Data Booklet), with HSE06 made to match r²SCAN on HfCl4 gas instead; O 1s at 539.9 eV in H2O gas (as given by Ozaki et al., 2016). ", "known_errors": "Our lab check was on OH, water and small molecules on oxides, half of them on TiO₂. r²SCAN missed 14 measured shifts between two lines of one element in one sample by 0.30 eV on average, or 11% of their mean size (HSE06 by 0.31 eV and PBEsol by 0.29 eV), and by 1.1 at most, and had the right sign in 14 of the 14 of 0.2 eV or more. It missed 4 distances between lines of unlike elements by 0.34 eV on average, or 0.16% (HSE06 by 0.26 eV and PBEsol by 0.53 eV), and by 0.5 at most. That met our own marks. It had no case like this one, with such a species on this sort of substrate, so these values' errors may be larger. A transition metal's own line in a compound is less sure: r²SCAN missed 6 measured shifts of Ti, Cr, Fe and Co between gases by 0.45 eV on average, or 18% (HSE06 by 0.30 eV). The scale of Hf is set in a metallic crystal, and carries over to other materials less well. On such scales r²SCAN's binding energies of gases were off from measurements by -0.1 to +0.1 eV for Sn, -1.2 to -0.3 eV for Ti, -1.1 to -0.3 eV for Cr, +0.3 to +0.4 eV for Fe and +0.2 to +0.9 eV for Co (at most 0.3%), and no other element was tested. A distance between such a line and another element's has that error too, and shifts between like compounds should be surer. On the molecules by which we chose the PAW files, r²SCAN's shifts differed on average from those of all-electron PySCF, whose whole core relaxes, by 0.18 eV for Si (7%; 6 molecules; 0.11 eV in the final-state part alone), 0.04 eV for N (1%; 8 molecules; 0.02 eV in the final-state part alone), 0.05 eV for C (1%; 10 molecules; 0.03 eV in the final-state part alone), 0.04 eV for Hf (2%; 3 molecules; 0.25 eV in the final-state part alone) and 0.03 eV for O (2%; 8 molecules; 0.05 eV in the final-state part alone). In tests on a few insulators and semiconductors, a line moved by 0.03 eV on average and 0.16 at most with the holes twice as far apart, at the same coverage (21 holes, in PBEsol); by 0.03 eV on average and 0.10 at most with a thicker slab (9 holes, in PBEsol); by 0.01 eV on average and 0.08 at most with a finer k-mesh (15 holes, in PBEsol); by 0.03 eV on average and 0.13 at most with a cutoff of 600 eV and exact projectors (9 holes, in r²SCAN). Between our thin slabs of one compound, the distance of the substrate's own lines from each other varies by up to about 0.4 eV (0.7 in SrTiO₃). No shift of a surface species from a free molecule was checked against measurements, and such a one also has the error of the face's vacuum level. The lines are for this coverage, and include the field of the species in the other cells. In three PBEsol tests outside metals, a quarter of the coverage moved a line by 0.14 to 0.37 eV, or 14 to 27% of the species' change to the vacuum level. A line also depends on its structure: bonds 0.02 Å shorter moved one molecule's Hf 4f by 0.22 eV.", "substrate": {"about": "Its own lines are of a hole on one atom near the clean slab's middle, which is only 5 Å under its outermost atoms, moved by their initial-state shifts to the mean of that element's atoms there.", "binding_energy_eV": {"Hf 4f7/2": {"r²SCAN": 22.11, "HSE06": 22.1, "PBEsol": 21.76}, "O 1s": {"r²SCAN": 536.05, "HSE06": 536.04, "PBEsol": 536.18}}, "standard_deviation_of_those_atoms'_levels_in_r²SCAN_eV": {"Hf": 0.02, "O": 0.19}, "electronic_permittivity_in_the_slab's_middle_in_r²SCAN": 4.2, "change_of_the_vacuum_level_from_the_clean_face's_in_r²SCAN_eV": -0.7}, "lines": [{"line": "Si 2p3/2", "atom": "Si1", "which_is": "Si in C3H9Si, bonded to 3 C, and to O of the surface", "atoms_like_it_with_itself": 1, "bond_lengths_ang": {"C": [1.85, 1.86, 1.87], "surface O": [1.69]}, "height_over_the_clean_face's_outermost_heavy_atom_ang": 1.7, "binding_energy_eV": {"r²SCAN": 106.41, "HSE06": 106.43, "PBEsol": 106.35}, "shifts": [{"from": "free SiMe3(NHSiMe3)'s Si bonded to N and 3 C", "eV": {"r²SCAN": 0.51, "HSE06": 0.52, "PBEsol": 0.46}, "initial-state_part_in_r²SCAN_eV": 1.48, "final-state_part_in_r²SCAN_eV": -0.97}], "in_r²SCAN": {"bader_charge_without_and_with_the_hole_e": [2.9, 2.2], "species'_gain_of_bader_electrons_with_the_hole": 0.26, "correction_for_the_hole's_images_already_included_eV": 3.39}}, {"line": "N 1s", "atom": "N2", "which_is": "N in C3H10NSi, bonded to H and Si, and to 2 Hf of the surface", "atoms_like_it_with_itself": 1, "bond_lengths_ang": {"H": [1.02], "Si": [1.78], "surface Hf": [2.21, 2.34]}, "height_over_the_clean_face's_outermost_heavy_atom_ang": 0.6, "binding_energy_eV": {"r²SCAN": 402.73, "HSE06": 402.81, "PBEsol": 402.86}, "shifts": [{"from": "free SiMe3(NHSiMe3)'s N bonded to H and 2 Si", "eV": {"r²SCAN": -0.38, "HSE06": -0.3, "PBEsol": -0.34}, "initial-state_part_in_r²SCAN_eV": 1.22, "final-state_part_in_r²SCAN_eV": -1.6}], "in_r²SCAN": {"bader_charge_without_and_with_the_hole_e": [-1.79, -1.46], "species'_gain_of_bader_electrons_with_the_hole": 0.27, "correction_for_the_hole's_images_already_included_eV": 3.26}}, {"line": "C 1s", "atom": "C3", "which_is": "C in C3H9Si, bonded to 3 H and Si", "atoms_like_it_with_itself": 3, "bond_lengths_ang": {"H": [1.09, 1.09, 1.1], "Si": [1.86]}, "height_over_the_clean_face's_outermost_heavy_atom_ang": 2.4, "binding_energy_eV": {"r²SCAN": 289.53, "HSE06": 289.56, "PBEsol": 289.56}, "shifts": [{"from": "free SiMe3(NHSiMe3)'s C bonded to 3 H and Si", "eV": {"r²SCAN": -0.06, "HSE06": -0.04, "PBEsol": -0.08}, "initial-state_part_in_r²SCAN_eV": 0.94, "final-state_part_in_r²SCAN_eV": -1.0}], "in_r²SCAN": {"bader_charge_without_and_with_the_hole_e": [-0.8, -1.44], "species'_gain_of_bader_electrons_with_the_hole": 0.12, "range_of_the_like_atoms'_initial-state_shifts_from_this_one_eV": [-0.1, 0.29], "correction_for_the_hole's_images_already_included_eV": 3.48}}, {"line": "Si 2p3/2", "atom": "Si4", "which_is": "Si in C3H10NSi, bonded to N and 3 C", "atoms_like_it_with_itself": 1, "bond_lengths_ang": {"N": [1.78], "C": [1.86, 1.87, 1.88]}, "height_over_the_clean_face's_outermost_heavy_atom_ang": 2.1, "binding_energy_eV": {"r²SCAN": 105.72, "HSE06": 105.75, "PBEsol": 105.72}, "shifts": [{"from": "free SiMe3(NHSiMe3)'s Si bonded to N and 3 C", "eV": {"r²SCAN": -0.17, "HSE06": -0.16, "PBEsol": -0.17}, "initial-state_part_in_r²SCAN_eV": 0.91, "final-state_part_in_r²SCAN_eV": -1.08}], "in_r²SCAN": {"bader_charge_without_and_with_the_hole_e": [2.85, 2.09], "species'_gain_of_bader_electrons_with_the_hole": 0.16, "correction_for_the_hole's_images_already_included_eV": 3.46}}, {"line": "C 1s", "atom": "C5", "which_is": "C in C3H10NSi, bonded to 3 H and Si", "atoms_like_it_with_itself": 3, "bond_lengths_ang": {"H": [1.09, 1.09, 1.09], "Si": [1.88]}, "height_over_the_clean_face's_outermost_heavy_atom_ang": 2.2, "binding_energy_eV": {"r²SCAN": 289.08, "HSE06": 289.1, "PBEsol": 289.12}, "shifts": [{"from": "free SiMe3(NHSiMe3)'s C bonded to 3 H and Si", "eV": {"r²SCAN": -0.51, "HSE06": -0.51, "PBEsol": -0.52}, "initial-state_part_in_r²SCAN_eV": 0.62, "final-state_part_in_r²SCAN_eV": -1.13}], "in_r²SCAN": {"bader_charge_without_and_with_the_hole_e": [-0.74, -1.4], "species'_gain_of_bader_electrons_with_the_hole": 0.12, "range_of_the_like_atoms'_initial-state_shifts_from_this_one_eV": [-0.07, 0.08], "correction_for_the_hole's_images_already_included_eV": 3.46}}, {"line": "Hf 4f7/2", "atom": "Hf6", "which_is": "surface Hf bonded to 6 O, and to N of the species", "atoms_like_it_with_itself": 1, "bond_lengths_ang": {"O": [2.02, 2.08, 2.14, 2.15, 2.21, 2.62], "species N": [2.34]}, "height_over_the_clean_face's_outermost_heavy_atom_ang": -1.1, "binding_energy_eV": {"r²SCAN": 21.91, "HSE06": 21.9, "PBEsol": 21.57}, "shifts": [{"from": "the substrate's own line", "eV": {"r²SCAN": -0.2, "HSE06": -0.21, "PBEsol": -0.19}, "initial-state_part_in_r²SCAN_eV": -0.2, "final-state_part_in_r²SCAN_eV": 0.0}], "in_r²SCAN": {"bader_charge_without_and_with_the_hole_e": [2.61, 2.72], "correction_for_the_hole's_images_already_included_eV": 3.08}}, {"line": "O 1s", "atom": "O7", "which_is": "surface O bonded to 2 Hf, and to Si of the species", "atoms_like_it_with_itself": 1, "bond_lengths_ang": {"Hf": [2.08, 2.27], "species Si": [1.69]}, "height_over_the_clean_face's_outermost_heavy_atom_ang": 0.1, "binding_energy_eV": {"r²SCAN": 536.93, "HSE06": 536.9, "PBEsol": 536.96}, "shifts": [{"from": "the substrate's own line", "eV": {"r²SCAN": 0.88, "HSE06": 0.86, "PBEsol": 0.78}, "initial-state_part_in_r²SCAN_eV": 0.4, "final-state_part_in_r²SCAN_eV": 0.48}], "in_r²SCAN": {"bader_charge_without_and_with_the_hole_e": [-1.51, -0.89], "correction_for_the_hole's_images_already_included_eV": 3.2}}, {"line": "Hf 4f7/2", "atom": "Hf8", "which_is": "surface Hf bonded to 4 O, and to N of the species", "atoms_like_it_with_itself": 1, "bond_lengths_ang": {"O": [1.91, 1.99, 2.12, 2.13], "species N": [2.21]}, "height_over_the_clean_face's_outermost_heavy_atom_ang": -0.8, "binding_energy_eV": {"r²SCAN": 22.07, "HSE06": 22.08, "PBEsol": 21.74}, "shifts": [{"from": "the substrate's own line", "eV": {"r²SCAN": -0.04, "HSE06": -0.02, "PBEsol": -0.02}, "initial-state_part_in_r²SCAN_eV": -0.14, "final-state_part_in_r²SCAN_eV": 0.1}], "in_r²SCAN": {"bader_charge_without_and_with_the_hole_e": [2.54, 2.65], "correction_for_the_hole's_images_already_included_eV": 3.09}}, {"line": "Hf 4f7/2", "atom": "Hf9", "which_is": "surface Hf bonded to 6 O", "atoms_like_it_with_itself": 1, "bond_lengths_ang": {"O": [2.03, 2.04, 2.04, 2.11, 2.23, 2.27]}, "height_over_the_clean_face's_outermost_heavy_atom_ang": -0.9, "binding_energy_eV": {"r²SCAN": 21.96, "HSE06": 21.95, "PBEsol": 21.62}, "shifts": [{"from": "the substrate's own line", "eV": {"r²SCAN": -0.15, "HSE06": -0.15, "PBEsol": -0.14}, "initial-state_part_in_r²SCAN_eV": -0.25, "final-state_part_in_r²SCAN_eV": 0.1}], "in_r²SCAN": {"bader_charge_without_and_with_the_hole_e": [2.63, 2.77], "correction_for_the_hole's_images_already_included_eV": 3.06}}], "agreement_of_the_functionals": {"shifts_whose_sign_they_agree_on": 7, "shifts_whose_sign_they_disagree_on": 0, "other_shifts_within_0.1_eV_of_zero_in_one_or_more": 2, "their_mean_span": "0.04 eV, or 12% of the shifts' mean size"}, "clean_face's_top_atoms'_binding_energies_in_r²SCAN_eV": ["O bonded to 2 Hf, 0.3 Å deep: 535.15", "Hf bonded to 5 O, 0.9 Å deep: 22.14", "Hf bonded to 6 O, 1.1 Å deep: 21.97", "O bonded to 3 Hf, 1.7 Å deep: 536.33", "O bonded to 4 Hf, 2.0 Å deep: 536.36", "O bonded to 4 Hf, 2.6 Å deep: 536.13"], "structure": {"about": "In Å, with z along the outward normal. The atoms with lines are numbered, and the rest of the species and the slab's nearest atoms follow.", "cell_ang": [[10.179, 0.0, 0.0], [0.0, 10.368, 0.0], [0.0, 0.0, 25.0]], "atoms": ["Si1 0.00 0.00 0.00", "N2 -3.93 -0.41 -1.14", "C3 -0.46 -1.68 0.65", "Si4 -4.75 -0.48 0.44", "C5 -6.07 -1.82 0.48", "Hf6 -5.22 -1.50 -2.76", "O7 0.36 -0.23 -1.63", "Hf8 -3.35 1.23 -2.51", "Hf9 -8.18 1.01 -2.60", "C -5.36 1.22 0.92", "H -5.89 1.16 1.87", "H -4.51 1.89 1.05", "H -6.01 1.67 0.18", "H -5.60 -2.79 0.36", "H -6.87 -1.73 -0.25", "H -6.55 -1.80 1.47", "C -3.58 -1.03 1.79", "H -3.20 -2.04 1.62", "H -4.15 -1.06 2.72", "H -2.73 -0.36 1.95", "C 1.50 0.63 0.88", "C -1.34 1.28 0.19", "H 2.40 0.11 0.57", "H 1.39 0.47 1.96", "H 1.64 1.70 0.72", "H -1.03 2.22 -0.28", "H -2.32 0.97 -0.18", "H -1.50 1.50 1.25", "H 0.38 -2.36 0.53", "H -1.32 -2.13 0.13", "H -0.72 -1.64 1.71", "H -3.21 -1.14 -1.11", "O -4.38 2.58 -1.63", "O -1.79 2.25 -3.20", "O -6.58 -0.14 -2.12", "O -6.89 2.40 -3.34", "O -9.24 2.51 -1.70", "O -6.70 -2.82 -3.37", "Hf 0.16 -1.84 -2.94", "O -8.67 -0.53 -3.95", "O -4.21 2.08 -4.25", "O -3.70 -0.42 -3.82", "O -4.22 -3.10 -1.74", "O -5.98 -0.83 -4.73", "O -9.23 2.00 -4.29", "O 1.06 -3.15 -1.73", "O -3.94 -3.14 -4.33", "Hf -10.47 3.59 -2.82", "O -1.65 -2.67 -3.15", "O -11.62 4.95 -1.97", "O -0.92 -0.76 -4.57", "Hf -5.46 3.70 -2.86", "Hf -2.61 3.13 -5.14", "Hf -7.71 3.14 -5.16", "Hf -2.90 -4.15 -2.67", "Hf -7.57 -1.98 -5.22"]}, "run_times": ["the ground state of a slab in VASP, in PBEsol and then r²SCAN and then HSE06, with its answer to a field (124 atoms): 2,592 s on 16 vCPUs (Intel Xeon).", "a core hole of a slab in VASP, in PBEsol and then r²SCAN and then HSE06, 9 runs (124 atoms): 1,151 to 2,120 s each on 16 vCPUs (AMD EPYC, Intel Xeon)."]}